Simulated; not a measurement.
{"material": "CdS₀.₅Te₀.₅/GaSb on AlSb(110)", "family": "junctions between semiconductors of different families", "design": {"substrate": "AlSb", "face": "110", "first": "CdS0.5Te0.5", "second": "GaSb"}, "junction": "CdS₀.₅Te₀.₅/GaSb on AlSb(110)", "substrate": "AlSb", "face": "110", "method": "VASP. Each layer is strained to the substrate's lattice and relaxed in r²SCAN+rVV10. Its band edges are HSE06's, plus the shift that spin–orbit coupling gives the valence edge in r²SCAN. A superlattice of the two, relaxed in r²SCAN, lines them up. An alloy's conduction edge is the centre of its lowest unfolded valley. Its valence edge comes from the centre of its cell's three top levels, split again by the standard three-band formula, with its parents' calculated splitting under this strain and the cell's own strength of spin–orbit coupling.", "check_against_measurements": {"summary": "Against 14 measured junctions between families, the barrier for holes missed by 0.38 eV on average and by up to 0.75. Ten have germanium or its tin alloy as one side, six of them from one laboratory, and all ten steps came out too large in size. Only two join a III–V to a II–VI, and both came out about 0.2 eV too small. The other two, with silicon and copper chloride, came out 0.6 eV too small, and silicon-rich layers were left out of these rules after that was seen. Ten were measured on (001), where the offset depends on the interface's make-up, and all were calculated on (110). Barriers for electrons missed by 0.34 on average, their changes were no better than predicting none, and the gaps weren't scored.", "properties": {"barrier for holes": {"bar": "missed, with values 0.38 eV off on average against a bar of 0.34, though its error in a change is 0.17 where predicting no change has 0.49", "least_change_taken_as_resolved": "0.65 eV"}}, "failed": {"barrier for electrons": "an error in a change of 0.34 eV, against a bar of 0.17 and 0.33 for predicting no change"}}, "limits": "The atoms are at rest and the interfaces abrupt. Each layer is taken as coherent and uniform, whether or not it could be grown so. This method's gaps are mostly too small, by up to about 0.3 eV in cubic III–V compounds, 0.5 in cubic II–VI ones and 0.9 in ZnO, so it can close a narrow gap that is really open. Real interfaces between families mix and dope each other, which is left out. Against the centre of the top levels in cells of 256 atoms, in r²SCAN without spin–orbit coupling, an alloy's valence edge was mostly within 0.04 eV, but up to 0.12 too low in alloys of very unlike anions, whose highest, partly localised level lay up to 0.18 above it. The small cell also mixes the valleys, so the conduction edge can lie 0.3 eV above the cell's lowest level, and is then uncertain by about 0.1.", "definition": "A barrier is the step in energy that a carrier meets in passing from the first layer into the second, as the mean of the superlattice's two interfaces. For electrons it is the second layer's conduction edge less the first's, and for holes the first layer's valence edge less the second's.", "barriers_eV": {"HSE06": {"electrons": 0.255, "holes": -1.136}, "HSE06 with spin–orbit coupling": {"electrons": 0.255, "holes": -1.157}}, "alignment_as_calculated": "of type II, with electrons in the first layer and holes in the second, whose edges lie 0.19 eV apart (within the method's error of touching), though its smaller barrier is near enough to zero for the method's error to change the type", "first_layer": {"material": "CdS0.5Te0.5", "cell": "one special quasirandom structure of 32 atoms", "unstrained_a_by_Vegards_law_A": 6.195, "mean_strain_in_plane_percent": -0.48, "strain_along_growth_axis_percent": 0.34, "mean_tensile_stress_in_plane_GPa": -0.2, "mean_bond_lengths_A": {"Cd–S": 2.562, "Cd–Te": 2.805}, "band_gap_eV": {"HSE06": 1.512, "HSE06 with spin–orbit coupling": 1.343}, "HSE06_valleys_above_conduction_edge_eV": {"Γ": [0.0], "L": [1.5, 1.5, 1.44, 1.45], "X": [2.01, 2.01, 1.92], "Δ": [2.11, 2.11, 2.04]}, "splitting_of_top_two_valence_bands_from_its_parents_under_this_strain_eV": 0.028, "small_cells_own_highest_level_above_the_valence_edge_eV": 0.091, "structure_before_relaxing": {"cell_A": [[8.719, 0.0, 0.0], [0.0, 12.33, 0.0], [0.0, 0.0, 8.787]], "symbols": ["Cd", "S", "Cd", "S", "Cd", "S", "Cd", "S", "Cd", "Te", "Cd", "S", "Cd", "S", "Cd", "Te", "Cd", "Te", "Cd", "S", "Cd", "S", "Cd", "Te", "Cd", "Te", "Cd", "Te", "Cd", "Te", "Cd", "Te"], "positions_A": [[0.0, 0.0, 1.098], [0.0, 1.541, 3.295], [2.18, 3.082, 3.295], [2.18, 4.624, 1.098], [0.0, 0.0, 5.492], [0.0, 1.541, 7.688], [2.18, 3.082, 7.688], [2.18, 4.624, 5.492], [0.0, 6.165, 1.098], [0.0, 7.706, 3.295], [2.18, 9.248, 3.295], [2.18, 10.789, 1.098], [0.0, 6.165, 5.492], [0.0, 7.706, 7.688], [2.18, 9.248, 7.688], [2.18, 10.789, 5.492], [4.359, 0.0, 1.098], [4.359, 1.541, 3.295], [6.539, 3.082, 3.295], [6.539, 4.624, 1.098], [4.359, 0.0, 5.492], [4.359, 1.541, 7.688], [6.539, 3.082, 7.688], [6.539, 4.624, 5.492], [4.359, 6.165, 1.098], [4.359, 7.706, 3.295], [6.539, 9.248, 3.295], [6.539, 10.789, 1.098], [4.359, 6.165, 5.492], [4.359, 7.706, 7.688], [6.539, 9.248, 7.688], [6.539, 10.789, 5.492]]}, "structure_after_relaxing": {"cell_A": [[8.719, 0.0, 0.0], [0.0, 12.33, 0.0], [0.0, 0.0, 8.791]], "symbols": ["Cd", "S", "Cd", "S", "Cd", "S", "Cd", "S", "Cd", "Te", "Cd", "S", "Cd", "S", "Cd", "Te", "Cd", "Te", "Cd", "S", "Cd", "S", "Cd", "Te", "Cd", "Te", "Cd", "Te", "Cd", "Te", "Cd", "Te"], "positions_A": [[0.148, 0.199, 1.093], [0.068, 1.628, 3.238], [2.031, 3.26, 3.291], [2.124, 4.522, 1.048], [0.016, 0.379, 5.491], [0.052, 1.63, 7.746], [2.163, 3.089, 7.706], [2.105, 4.499, 5.55], [0.008, 5.978, 0.95], [0.059, 7.601, 3.251], [2.173, 9.442, 3.118], [2.111, 10.888, 1.028], [0.162, 6.159, 5.662], [0.072, 7.598, 7.759], [2.021, 9.253, 7.852], [2.127, 10.867, 5.542], [4.192, 0.017, 0.933], [4.315, 1.627, 3.245], [6.708, 3.088, 3.126], [6.599, 4.527, 1.031], [4.355, 0.21, 5.677], [4.302, 1.658, 7.766], [6.547, 2.914, 7.843], [6.59, 4.523, 5.539], [4.361, 5.794, 1.085], [4.293, 7.599, 3.236], [6.533, 9.255, 3.304], [6.585, 10.883, 1.038], [4.178, 5.968, 5.496], [4.31, 7.615, 7.745], [6.716, 9.062, 7.697], [6.599, 10.888, 5.562]]}}, "second_layer": {"material": "GaSb", "cell": "four atoms", "unstrained_a_by_Vegards_law_A": 6.109, "mean_strain_in_plane_percent": 0.92, "strain_along_growth_axis_percent": -0.46, "mean_tensile_stress_in_plane_GPa": 1.1, "mean_bond_lengths_A": {"Ga–Sb": 2.657}, "band_gap_eV": {"HSE06": 0.631, "HSE06 with spin–orbit coupling": 0.441}, "HSE06_valleys_above_conduction_edge_eV": {"Γ": [-0.0], "L": [0.21, 0.21, 0.34, 0.34], "Δ": [0.66, 0.66, 0.71], "X": [0.71, 0.71, 0.74]}, "r2SCAN_splitting_of_top_two_valence_bands_eV": 0.076, "structure_before_relaxing": {"cell_A": [[4.359, 0.0, 0.0], [0.0, 6.165, 0.0], [0.0, 0.0, 4.296]], "symbols": ["Ga", "Sb", "Ga", "Sb"], "positions_A": [[0.0, 0.0, 1.074], [0.0, 1.541, 3.222], [2.18, 3.082, 3.222], [2.18, 4.624, 1.074]]}, "structure_after_relaxing": {"cell_A": [[4.359, 0.0, 0.0], [0.0, 6.165, 0.0], [0.0, 0.0, 4.3]], "symbols": ["Ga", "Sb", "Ga", "Sb"], "positions_A": [[0.0, -0.006, 1.075], [-0.0, 1.547, 3.225], [2.18, 3.077, 3.225], [2.18, 4.629, 1.075]]}}, "superlattice_before_relaxing": {"cell_A": [[8.719, 0.0, 0.0], [0.0, 12.33, 0.0], [0.0, 0.0, 34.78]], "symbols": ["Cd", "S", "Cd", "S", "Cd", "S", "Cd", "S", "Cd", "Te", "Cd", "S", "Cd", "S", "Cd", "Te", "Cd", "Te", "Cd", "S", "Cd", "S", "Cd", "Te", "Cd", "Te", "Cd", "Te", "Cd", "Te", "Cd", "Te", "Cd", "S", "Cd", "S", "Cd", "S", "Cd", "S", "Cd", "Te", "Cd", "S", "Cd", "S", "Cd", "Te", "Cd", "Te", "Cd", "S", "Cd", "S", "Cd", "Te", "Cd", "Te", "Cd", "Te", "Cd", "Te", "Cd", "Te", "Ga", "Sb", "Ga", "Sb", "Ga", "Sb", "Ga", "Sb", "Ga", "Sb", "Ga", "Sb", "Ga", "Sb", "Ga", "Sb", "Ga", "Sb", "Ga", "Sb", "Ga", "Sb", "Ga", "Sb", "Ga", "Sb", "Ga", "Sb", "Ga", "Sb", "Ga", "Sb", "Ga", "Sb", "Ga", "Sb", "Ga", "Sb", "Ga", "Sb", "Ga", "Sb", "Ga", "Sb", "Ga", "Sb", "Ga", "Sb", "Ga", "Sb", "Ga", "Sb", "Ga", "Sb", "Ga", "Sb", "Ga", "Sb", "Ga", "Sb", "Ga", "Sb", "Ga", "Sb"], "positions_A": [[0.148, 0.199, 1.093], [0.068, 1.628, 3.238], [2.031, 3.26, 3.291], [2.124, 4.522, 1.048], [0.016, 0.379, 5.491], [0.052, 1.63, 7.746], [2.163, 3.089, 7.706], [2.105, 4.499, 5.55], [0.008, 5.978, 0.95], [0.059, 7.601, 3.251], [2.173, 9.442, 3.118], [2.111, 10.888, 1.028], [0.162, 6.159, 5.662], [0.072, 7.598, 7.759], [2.021, 9.253, 7.852], [2.127, 10.867, 5.542], [4.192, 0.017, 0.933], [4.315, 1.627, 3.245], [6.708, 3.088, 3.126], [6.599, 4.527, 1.031], [4.355, 0.21, 5.677], [4.302, 1.658, 7.766], [6.547, 2.914, 7.843], [6.59, 4.523, 5.539], [4.361, 5.794, 1.085], [4.293, 7.599, 3.236], [6.533, 9.255, 3.304], [6.585, 10.883, 1.038], [4.178, 5.968, 5.496], [4.31, 7.615, 7.745], [6.716, 9.062, 7.697], [6.599, 10.888, 5.562], [0.148, 0.199, 9.883], [0.068, 1.628, 12.029], [2.031, 3.26, 12.082], [2.124, 4.522, 9.839], [0.016, 0.379, 14.282], [0.052, 1.63, 16.536], [2.163, 3.089, 16.497], [2.105, 4.499, 14.34], [0.008, 5.978, 9.74], [0.059, 7.601, 12.042], [2.173, 9.442, 11.909], [2.111, 10.888, 9.819], [0.162, 6.159, 14.453], [0.072, 7.598, 16.55], [2.021, 9.253, 16.643], [2.127, 10.867, 14.333], [4.192, 0.017, 9.724], [4.315, 1.627, 12.035], [6.708, 3.088, 11.916], [6.599, 4.527, 9.822], [4.355, 0.21, 14.467], [4.302, 1.658, 16.556], [6.547, 2.914, 16.633], [6.59, 4.523, 14.329], [4.361, 5.794, 9.876], [4.293, 7.599, 12.026], [6.533, 9.255, 12.094], [6.585, 10.883, 9.829], [4.178, 5.968, 14.287], [4.31, 7.615, 16.536], [6.716, 9.062, 16.487], [6.599, 10.888, 14.353], [8.719, 12.324, 18.656], [8.719, 1.547, 20.806], [2.18, 3.077, 20.806], [2.18, 4.629, 18.656], [8.719, 12.324, 22.956], [8.719, 1.547, 25.106], [2.18, 3.077, 25.106], [2.18, 4.629, 22.956], [8.719, 12.324, 27.256], [8.719, 1.547, 29.406], [2.18, 3.077, 29.406], [2.18, 4.629, 27.256], [8.719, 12.324, 31.556], [8.719, 1.547, 33.705], [2.18, 3.077, 33.705], [2.18, 4.629, 31.556], [8.719, 6.159, 18.656], [8.719, 7.712, 20.806], [2.18, 9.242, 20.806], [2.18, 10.794, 18.656], [8.719, 6.159, 22.956], [8.719, 7.712, 25.106], [2.18, 9.242, 25.106], [2.18, 10.794, 22.956], [8.719, 6.159, 27.256], [8.719, 7.712, 29.406], [2.18, 9.242, 29.406], [2.18, 10.794, 27.256], [8.719, 6.159, 31.556], [8.719, 7.712, 33.705], [2.18, 9.242, 33.705], [2.18, 10.794, 31.556], [4.359, 12.324, 18.656], [4.359, 1.547, 20.806], [6.539, 3.077, 20.806], [6.539, 4.629, 18.656], [4.359, 12.324, 22.956], [4.359, 1.547, 25.106], [6.539, 3.077, 25.106], [6.539, 4.629, 22.956], [4.359, 12.324, 27.256], [4.359, 1.547, 29.406], [6.539, 3.077, 29.406], [6.539, 4.629, 27.256], [4.359, 12.324, 31.556], [4.359, 1.547, 33.705], [6.539, 3.077, 33.705], [6.539, 4.629, 31.556], [4.359, 6.159, 18.656], [4.359, 7.712, 20.806], [6.539, 9.242, 20.806], [6.539, 10.794, 18.656], [4.359, 6.159, 22.956], [4.359, 7.712, 25.106], [6.539, 9.242, 25.106], [6.539, 10.794, 22.956], [4.359, 6.159, 27.256], [4.359, 7.712, 29.406], [6.539, 9.242, 29.406], [6.539, 10.794, 27.256], [4.359, 6.159, 31.556], [4.359, 7.712, 33.705], [6.539, 9.242, 33.705], [6.539, 10.794, 31.556]]}, "superlattice_after_relaxing": {"cell_A": [[8.719, 0.0, 0.0], [0.0, 12.33, 0.0], [0.0, 0.0, 34.78]], "symbols": ["Cd", "S", "Cd", "S", "Cd", "S", "Cd", "S", "Cd", "Te", "Cd", "S", "Cd", "S", "Cd", "Te", "Cd", "Te", "Cd", "S", "Cd", "S", "Cd", "Te", "Cd", "Te", "Cd", "Te", "Cd", "Te", "Cd", "Te", "Cd", "S", "Cd", "S", "Cd", "S", "Cd", "S", "Cd", "Te", "Cd", "S", "Cd", "S", "Cd", "Te", "Cd", "Te", "Cd", "S", "Cd", "S", "Cd", "Te", "Cd", "Te", "Cd", "Te", "Cd", "Te", "Cd", "Te", "Ga", "Sb", "Ga", "Sb", "Ga", "Sb", "Ga", "Sb", "Ga", "Sb", "Ga", "Sb", "Ga", "Sb", "Ga", "Sb", "Ga", "Sb", "Ga", "Sb", "Ga", "Sb", "Ga", "Sb", "Ga", "Sb", "Ga", "Sb", "Ga", "Sb", "Ga", "Sb", "Ga", "Sb", "Ga", "Sb", "Ga", "Sb", "Ga", "Sb", "Ga", "Sb", "Ga", "Sb", "Ga", "Sb", "Ga", "Sb", "Ga", "Sb", "Ga", "Sb", "Ga", "Sb", "Ga", "Sb", "Ga", "Sb", "Ga", "Sb", "Ga", "Sb", "Ga", "Sb"], "positions_A": [[0.16, 0.031, 1.135], [0.066, 1.478, 3.271], [2.048, 3.1, 3.241], [2.158, 4.433, 0.98], [0.02, 0.207, 5.509], [0.052, 1.436, 7.765], [2.165, 2.893, 7.707], [2.102, 4.292, 5.544], [0.002, 5.908, 0.895], [0.07, 7.366, 3.315], [2.176, 9.198, 3.073], [2.138, 10.655, 0.962], [0.159, 5.945, 5.73], [0.07, 7.414, 7.797], [2.027, 9.069, 7.79], [2.124, 10.678, 5.478], [4.187, -0.114, 0.969], [4.309, 1.448, 3.306], [6.686, 2.908, 3.031], [6.562, 4.429, 0.942], [4.352, 0.01, 5.728], [4.305, 1.46, 7.806], [6.548, 2.728, 7.805], [6.594, 4.313, 5.489], [4.359, 5.862, 0.875], [4.286, 7.367, 3.248], [6.534, 8.992, 3.303], [6.568, 10.697, 1.073], [4.181, 5.75, 5.522], [4.318, 7.43, 7.742], [6.72, 8.889, 7.665], [6.604, 10.701, 5.521], [0.139, -0.005, 9.899], [0.069, 1.453, 12.021], [2.041, 3.082, 12.054], [2.13, 4.348, 9.825], [0.01, 0.197, 14.271], [0.024, 1.425, 16.588], [2.162, 2.948, 16.55], [2.091, 4.288, 14.331], [0.004, 5.801, 9.792], [0.06, 7.392, 12.113], [2.171, 9.227, 11.838], [2.113, 10.692, 9.771], [0.14, 5.941, 14.541], [0.028, 7.48, 16.615], [2.014, 9.141, 16.595], [2.115, 10.685, 14.238], [4.201, -0.179, 9.771], [4.311, 1.429, 12.083], [6.694, 2.891, 11.865], [6.595, 4.344, 9.789], [4.35, -0.013, 14.52], [4.328, 1.439, 16.641], [6.544, 2.825, 16.694], [6.593, 4.294, 14.295], [4.367, 5.628, 9.89], [4.283, 7.382, 12.079], [6.525, 9.035, 12.094], [6.584, 10.67, 9.833], [4.184, 5.729, 14.35], [4.348, 7.54, 16.501], [6.723, 9.097, 16.63], [6.607, 10.706, 14.328], [8.727, 12.503, 18.612], [8.717, 1.734, 20.777], [2.173, 3.254, 20.842], [2.166, 4.742, 18.672], [8.72, 12.499, 22.927], [8.722, 1.737, 25.08], [2.179, 3.272, 25.121], [2.184, 4.826, 22.97], [8.72, 12.521, 27.238], [8.716, 1.727, 29.403], [2.18, 3.251, 29.442], [2.178, 4.809, 27.283], [8.722, 12.515, 31.561], [8.74, 1.715, 33.717], [2.175, 3.237, 33.712], [2.185, 4.833, 31.578], [8.726, 6.28, 18.656], [8.715, 7.924, 20.752], [2.177, 9.458, 20.823], [2.159, 10.971, 18.659], [8.72, 6.352, 22.907], [8.722, 7.895, 25.073], [2.18, 9.428, 25.14], [2.184, 10.977, 22.989], [8.72, 6.343, 27.223], [8.716, 7.909, 29.36], [2.18, 9.432, 29.443], [2.178, 10.988, 27.285], [8.728, 6.354, 31.493], [8.737, 7.824, 33.672], [2.17, 9.379, 33.737], [2.185, 10.986, 31.609], [4.348, 12.466, 18.611], [4.364, 1.735, 20.756], [6.549, 3.267, 20.871], [6.559, 4.743, 18.702], [4.359, 12.512, 22.915], [4.358, 1.74, 25.071], [6.541, 3.266, 25.141], [6.537, 4.827, 23.0], [4.36, 12.515, 27.219], [4.363, 1.729, 29.373], [6.54, 3.264, 29.455], [6.542, 4.812, 27.293], [4.356, 12.533, 31.531], [4.34, 1.721, 33.686], [6.545, 3.196, 33.716], [6.535, 4.834, 31.604], [4.36, 6.199, 18.78], [4.364, 7.923, 20.793], [6.542, 9.474, 20.819], [6.556, 10.98, 18.651], [4.36, 6.364, 22.944], [4.358, 7.898, 25.102], [6.541, 9.421, 25.125], [6.536, 10.98, 22.986], [4.359, 6.337, 27.239], [4.364, 7.911, 29.366], [6.541, 9.444, 29.407], [6.542, 10.991, 27.256], [4.351, 6.372, 31.504], [4.341, 7.832, 33.69], [6.546, 9.289, 33.605], [6.535, 10.987, 31.568]]}, "run_times": ["r²SCAN+rVV10 relaxation of a strained layer in VASP, 2 runs (4 to 32 atoms): 154 to 2,890 s each on 16 vCPUs (AMD EPYC, Intel Xeon).", "r²SCAN and HSE06 levels of a strained layer in VASP, 2 runs (4 to 32 atoms): 166 to 1,566 s each on 16 vCPUs (Intel Xeon).", "r²SCAN levels of a strained layer, without and with spin–orbit coupling, in VASP, 2 runs (4 to 32 atoms): 52 to 1,340 s each on 16 vCPUs (AMD EPYC, Intel Xeon).", "r²SCAN relaxation of the superlattice in VASP (128 atoms): 4,827 s on 60 vCPUs (AMD EPYC)."]}